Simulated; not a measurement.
{"formula": "Sr2AlSiP", "space_group": "P2_1/m", "property": "relaxed structure and formation energy", "method": {"name": "r²SCAN+rVV10", "program": "dft"}, "notes": ["A learned potential took the relaxation's first steps, and DFT finished it. No distortion of lower symmetry was looked for, except any that an order of spins or orbitals brings, so the crystal may be unstable against one.", "The hull is built from a list of measured and predicted phases of these elements, in the same method. Most of those were relaxed by a learned potential and then loosely by DFT, which in a few left the potential's cell as it was.", "A label such as Sr1 counts that element's sites, in the structure's order.", "Our list of phases has no other structure of this formula, so none was compared."], "caution": "Some of these results are doubtful; see the notes after them.", "structure": {"cell": {"a": 7.519, "b": 4.224, "c": 9.289, "beta": 107.19}, "sites": [["Sr", "2e", 0.1755, 0.25, 0.401], ["Sr", "2e", 0.2292, 0.25, 0.9617], ["Al", "2e", 0.507, 0.25, 0.7311], ["Si", "2e", 0.6772, 0.25, 0.3025], ["P", "2e", 0.8231, 0.25, 0.8237]], "relaxed_in": "r²SCAN+rVV10", "before_relaxation": {"source": "a calculated one from the Alexandria database", "space_group": "P2_1/m", "cell": {"a": 7.558, "b": 4.245, "c": 9.33, "beta": 107.14}, "sites": [["Sr", "2e", 0.1767, 0.25, 0.4008], ["Sr", "2e", 0.2297, 0.25, 0.9622], ["Al", "2e", 0.507, 0.25, 0.7307], ["Si", "2e", 0.6777, 0.25, 0.3034], ["P", "2e", 0.8237, 0.25, 0.824]]}}, "values": {"formation_energy_eV_per_atom": -0.777, "energy_above_hull_meV_per_atom": 78, "cohesive_energy_eV_per_atom": 3.98, "band_gap_eV": 0.42, "gap_is_direct": false, "least_direct_gap_eV": 0.87, "density_g_per_cm3": 3.08, "volume_Å3_per_atom": 28.18, "magnetic_order": "none", "dimensions_of_bonding": 3, "is_polar": false, "nearest_neighbours_Å": {"Al–P": 2.28, "Al–Si": 2.49, "Sr–P": 2.94}, "neighbours": {"Sr1": "2 P at 2.97 Å (91° apart), 1 Al at 3.33 Å and 3 Si (2 at 3.39 and 1 at 3.58 Å) [1 more Si at 4.14 Å]", "Sr2": "3 P (1 at 2.94 and 2 at 3.01 Å), 1 Al at 3.41 Å and 2 Si at 3.46 Å [1 more Si at 3.88 Å]", "Al": "1 P at 2.28 Å and 2 Si at 2.49 Å", "Si": "2 Al at 2.49 Å (116° apart) and 5 Sr (2 at 3.39, 2 at 3.46 and 1 at 3.58 Å) [1 more Sr at 3.88 Å]", "P": "1 Al at 2.28 Å and 5 Sr (1 at 2.94, 2 at 2.97 and 2 at 3.01 Å) [PAlSr₅ octahedron, angles 86 to 95°]"}, "lowest_mixture_of_other_formulas": [{"formula": "Sr3AlP3", "space_group": "Cmce", "share_of_atoms": 0.467, "formation_energy_eV_per_atom": -1.263, "structure_is_by_analogy": true}, {"formula": "SrAlSi", "space_group": "P-6m2", "share_of_atoms": 0.4, "formation_energy_eV_per_atom": -0.473}, {"formula": "SrSi", "space_group": "Cmcm", "share_of_atoms": 0.133, "formation_energy_eV_per_atom": -0.568, "structure_is_from": "the Materials Project"}], "energy_above_that_mixture_meV_per_atom": 78}, "notes_on_the_results": {"notes": ["With a gap as narrow as this crystal's, r²SCAN+rVV10 can put the wrong valley lowest, as it does in Ge.", "Through its 2 P, Sr1 shares an edge with 1 Sr, and corners with 6 Sr (Sr–P–Sr 91 to 173°). Through its 3 P, Sr2 shares edges with 3 Sr, and corners with 6 Sr (Sr–P–Sr 89 to 173°). That count leaves out Al and Si.", "The formation energy is relative to fcc Sr (ferromagnetic in r²SCAN+rVV10, unlike the real metal; the moments lower that metal by about 8 meV per Sr atom), fcc Al, diamond Si and black P (measured enthalpies usually start from red P or else from white P, which lies higher).", "No moments survive from a start with parallel spins.", "The band gap is indirect, from Γ to a point near k = (0.32, 0.46, −0.23). The least direct gap lies at Γ. Here k is in the reciprocal axes of the conventional cell.", "In r²SCAN+rVV10, a gap as narrow as this crystal's is often half the real one, or less."], "on_the_method": {"known_error": "On compounds with a large volume per atom in our tests, it missed measured formation enthalpies by 0.06 eV per atom and volumes by 1.7% on average. Its competing phases and elements may have used any of our builds. Put on one zero, their energies agreed within 0.13 meV per atom in nine of ten, but about one magnetic run in fifty ended in another state."}}, "run_times": {"relaxation_and_ground_state": ["The learned potential PET-MAD, first guess at the structure, which DFT may not use (10 atoms): 17 s on 4 vCPUs (AMD EPYC).", "r²SCAN+rVV10 single point (10 atoms, 36 k-points, spin-polarised): 12 s on 4 vCPUs (AMD EPYC).", "r²SCAN+rVV10 single point (10 atoms, 144 k-points): 6 s on 16 vCPUs (AMD EPYC).", "r²SCAN+rVV10 relaxation (10 atoms, 60 k-points, 6 steps): 9 s on 16 vCPUs (AMD EPYC).", "r²SCAN+rVV10 single point with band energies, 3 runs (10 atoms, 84 k-points): from 6 s (bands at 36 k-points) to 8 s (bands at 142 k-points) on 16 vCPUs (AMD EPYC), summing to 21 s.", "r²SCAN+rVV10 single point with band energies (10 atoms, 84 k-points, bands at 15 k-points): 14 s on 4 vCPUs (AMD EPYC).", "Together these used 12 vCPU-minutes."]}}